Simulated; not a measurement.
{"formula": "Pd2As", "space_group": "Cmc2_1", "property": "electric field gradients and quadrupole couplings", "method": {"name": "r²SCAN", "program": "dft", "known_error": "In our tests on 74 crystals, 83 quadrupole couplings of various elements lay typically 10% from the measured ones, and within 25% four times in five, though small ones can be far off."}, "notes": ["The gradients are for atoms at rest. Vzz is the tensor's principal value of largest size. A coupling is the size of eQVzz/h, for the isotope's tabulated quadrupole moment Q (Stone, IAEA, INDC(NDS)-0833, 2021). A site's number counts its element's sites in the structure's order."], "caution": "Some of these results are doubtful; see the notes after them.", "structure": {"cell": {"a": 3.384, "b": 16.879, "c": 6.575}, "sites": [["Pd", "4a", 0, 0.04, 0], ["Pd", "4a", 0, 0.1677, 0.3727], ["Pd", "4a", 0, 0.3233, 0.5218], ["Pd", "4a", 0, 0.4161, 0.159], ["As", "4a", 0, 0.2016, 0.7533], ["As", "4a", 0, 0.4414, 0.7866]], "relaxed_in": "r²SCAN", "starting_structure": "a measured one from the Crystallography Open Database"}, "values": {"sites": {"Pd1": {"Vzz_1e21_V_per_m2": null}, "Pd2": {"Vzz_1e21_V_per_m2": null}, "Pd3": {"Vzz_1e21_V_per_m2": null}, "Pd4": {"Vzz_1e21_V_per_m2": null}, "As1": {"Vzz_1e21_V_per_m2": -6.03, "asymmetry": 0.27, "Vzz_axis": "at 44° to its shortest bond (to Pd)", "isotope": "75As", "quadrupole_coupling_size_MHz": 45.4, "highest_NQR_line_MHz": 23.0}, "As2": {"Vzz_1e21_V_per_m2": -6.36, "asymmetry": 0.82, "Vzz_axis": "at 37° to its shortest bond (to Pd)", "isotope": "75As", "quadrupole_coupling_size_MHz": 47.9, "highest_NQR_line_MHz": 26.5}}}, "ground_state": {"method": "r²SCAN", "program": "dft", "energy_above_hull_meV_per_atom": 1, "magnetic_order": "none"}, "notes_on_the_results": {"notes": ["In 10²¹ V/m², Vzz comes out as −4.16 (asymmetry 0.38) at Pd1, −2.71 (asymmetry 0.68) at Pd2, −4.7 (asymmetry 0.12) at Pd3 and +2.17 (asymmetry 0.27) at Pd4. That isn't given as a value, since it's what is left of large parts that cancel, on which our codes have disagreed.", "By Löwdin's projections, As1's p orbital along the axis of Vzz holds 1.21 electrons, and the two across it 1.14 each on average; As2's p orbital along the axis of Vzz holds 1.22 electrons, and the two across it 1.13 each on average. These counts move charge from anions to cations, so they compare only between sites with like neighbours, and to about 0.03 electron. In our tests an imbalance of under 0.2 electron followed the gradient poorly.", "Where the asymmetry is near 1, Vzz's sign and axis say little."]}, "run_times": {"this_property": ["r²SCAN single point with electric field gradients (12 atoms, 1,080 k-points): 35 s on 16 vCPUs (AMD EPYC).", "r²SCAN single point with electric field gradients (12 atoms, 450 k-points): 59 s on 4 vCPUs (AMD EPYC).", "r²SCAN single point (12 atoms, 450 k-points): 71 s on 4 vCPUs (AMD EPYC).", "Together these used 18 vCPU-minutes."]}}